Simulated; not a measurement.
{"title": "A matched pair for the selective deposition of Mo: MoCl₅, with BuSH as the inhibitor, on Mo(110) and on H-terminated Si₃N₄", "precursor": "MoCl₅ [molybdenum pentachloride]", "inhibitor": "BuSH [butanethiol]", "co-reactant": "H₂ [hydrogen]", "series": ["Selective deposition: MoCl₅ [molybdenum pentachloride], after BuSH [butanethiol], on two surfaces. The first is bare Mo(110), and the second is each member in turn"], "method": "Plane-wave PAW DFT, on periodic slabs. Learned potentials quenched any glass and proposed the poses and paths, and r²SCAN+rVV10 refined the lowest, so it gives the structures, bond lengths and charges. The other functionals' energies are single points on those structures, with hybrids only where the slab has a gap. A lower pose or path may exist, and only a few sorts of first reaction were searched. On a layer those were up to three sorts at what is left of the surface, and one attack on the inhibitor.", "known_errors": "Such calculations failed our test of whether they predict a measured selectivity. A kinetic rule, which we fixed beforehand, turned their energies into a call of growth on one surface, on the other, or with no selectivity. It was right for 22 of 50 published cases (44%), where always saying “no selectivity” is right for 25. Of the 25 selective cases it got 6 and had 3 backwards, and it called 9 of the other 25 selective. Where all the functionals agreed it was right for 19 of 38. On 24 further cases it got 11, as does that same guess. This tests the slabs, the energies and that rule together, and says nothing of any one energy's accuracy. The simpler comparisons of rates that are given here weren't tested themselves, and neither they nor the methods' agreement should be read as a forecast of whether or where a film grows. Each surface is one small, ideal patch, which is taken to stay as it is. A rate is that of the most reactive site that was found, however scarce, so a face with few such sites can seem as reactive as one with many. Steps, grain boundaries, dirt, later reactions, the precursor's decomposition in the gas and the growth of nuclei are left out, so a ratio of first steps' rates isn't a film's selectivity. This method's transition states missed our check against measurements: r²SCAN+rVV10 put 18 of 19, mostly of small molecules on silicon and metals, lower against the gas than experiments do, and was off by 0.38 eV on average (76% of their mean size, or 3.7 decades in a rate at 250 °C), and rev-vdW-DF2 by 0.30 eV (59%). A second check judged r²SCAN+rVV10's mean errors by pass marks that we fixed beforehand. Its measurements are mostly of small molecules, and its desorptions mostly of weakly bound ones, near 200 K. The 55 free-energy barriers to desorption from metals were 22% off, mostly too high, which passes, but is no better than guessing one value for all (rev-vdW-DF2 was 30% off, mostly too low, and misses). Without Au and Ag r²SCAN+rVV10's error is 32%, which would miss. The 31 on bare oxides and graphite were 18% off, which passes (rev-vdW-DF2 was 29% off, and misses). The 20 prefactors of desorption were 1.5 decades off, mostly too high, which only just passes, but is no better than guessing one value for all. The 16 free-energy barriers to a first reaction on metals were 26% off, mostly too low, which misses (rev-vdW-DF2 was 26% off, mostly too low, and misses). The 14 free-energy barriers to a layer's decomposition on metals were 51% off, mostly too high, which misses, and is no better than guessing one value for all (rev-vdW-DF2 was 50% off, and misses). The worst was four times too high, in a perfect layer that left its fragments no free site, and 3 more layers gave no value. The 10 chances that a precursor reacts at a collision were 4.2 decades off, too high in 8, which misses, and is no better than guessing one value for all (rev-vdW-DF2 was 4.0 decades off, too high in 8, and misses). About half of those references are our estimates from the dose that saturates a face, whereas the calculation is for its best site. The 12 chances that H₂ or CH₄ reacts at a collision with a metal were 1.6 decades off, too high in 12, which passes (rev-vdW-DF2 was 1.0 decades off, too high in 10, and passes). The 43 full layers' densities were 27% off, which misses. On metals the outcome was right for 42 of 43 molecules that react on heating, and 18 of 27 that leave whole, which misses. Another 5 of its slowest cases hadn't ended. No rate was checked for a precursor of Mo, Ru or Hf, on a native oxide, or for any precursor on a layer.", "definitions": "Energies are electronic ones, in eV, with no zero-point term. A binding energy, a top and a reaction energy count from the surface and the molecule apart, and are negative where they lie lower. A reaction's top is its highest saddle, or what stands in for one, and its products may lie higher still. Its barrier is that top above the whole molecule's bound state, as it's given. No barrier was searched between that state and the gas or a path's start, so the desorption barrier is taken as the binding's size. A reaction's values are those of the site where its path was followed, and its product may lie lower at another. A table of the fastest reaction's rates takes each method's own fastest at each temperature. But on a layer each reaction's way in from the gas was followed too, and gives the top where it's the harder step. A layer's loss counts from the intact layer, with any co-reactant apart. It's that of one of the better-held molecules, so a weaker one may go sooner, and the last ones later. A method that has no value for it is given r²SCAN+rVV10's in the fates. Those and the uptakes are a freshly dosed layer's, before any co-reactant. A star marks what is bound to the surface, and ·H a molecule or ligand that has taken up a hydrogen.", "rates": {"about": "Rates are by transition-state theory, from each named method's energies on r²SCAN+rVV10's structures, with a value for each temperature. The spread is the range of the methods' logarithms. rev-vdW-DF2 and optB88-vdW are close kin, so their agreement shows little. Gases are ideal, with their translation, rigid rotation, symmetry number and spin. Calculated vibrations are r²SCAN+rVV10's harmonic ones, of the whole molecule and of the surface's light atoms that it engages. A small imaginary one counts as real, and any under 50 cm⁻¹ is raised to that. Vibrations from the clean face are r²SCAN+rVV10's harmonic ones for the same sort of state without the inhibitor, so they leave out any entropy that crowding takes. Estimated vibrations come from a rule of ours, which turns a gas's rigid motions into soft vibrations and is fitted to calculated ones, so their prefactors are only typical ones. On 919 calculated states, most of them outside that fit, it misses the free energy's thermal part by 12% on average (about 13-fold in a rate at 280 °C), and by far more with bulky ligands, so it's shifted to match a like calculated state where there is one. Every site is taken to cover 0.2 nm², to match the calculated one, to ignore its neighbours and to trap each molecule that strikes it while it's empty. Desorption follows from that by detailed balance. “At once” marks a constant over kT/h, about 10¹³ s⁻¹, where this theory fails and no spread is given. A reaction's rate is how fast an unreacted site is converted for good, if that were its only reaction. A product can fall back until its by-product leaves, or until a further step uses it up, which is assumed to take a second. Only the time that a site spends unreacted is counted, unless a reaction's note says otherwise, so a rate can exceed that step's. A reaction with no barrier, whose product lies below the bound molecule, is taken straight from the gas, with no wait as that molecule, so its rate is an upper limit. A layer's group that leaves as a molecule counts as lost only once it's in the gas. An H atom that splits off an arriving molecule on a metal is assumed not to return. The rate includes the wait for a molecule, so it can't exceed the collisions, and methods that all reach that limit may still differ on the barrier. Tunnelling, other conformers and a weakly bound molecule's free gliding are left out, so the spread isn't the whole error. These are single steps on an ideal face, and not rates of growth.", "celsius": [250, 400, 550], "pressures_Pa": {"precursor": 10, "inhibitor": 100, "co-reactant": 100}}, "surfaces": {"Mo(110)": {"is": "bare Mo(110)", "work_function_eV": {"r²SCAN+rVV10": 4.74}}, "H-terminated Si₃N₄": {"is": "β-Si₃N₄(0001) with 6.0 Si–H and 6.0 NH per nm²", "note": "The crystal's own narrow channels run straight through the slab, to its held back.", "slab's_band_edges_from_the_vacuum_eV": {"r²SCAN+rVV10": {"highest_filled": -5.17, "lowest_empty": -0.59}, "HSE06-D3(BJ)": {"highest_filled": -5.73, "lowest_empty": -0.74}}}}, "precursor_on_the_clean_surfaces": {"Mo(110)": {"cell": "1.12 nm², 64 atoms before the gas, 3×3 k-points and 510 eV", "doubts": ["Some of these results are doubtful; see the notes after them."], "whole_molecule": {"held_by": "4 bonds between its Mo and the face's Mo and 8 bonds between its Cl and the face's Mo", "shortest_distances_Å": {"its Mo to the face's Mo": 2.58, "its Cl to the face's Mo": 2.41}, "its_most_stretched_bond": "Mo–Cl, by 16%", "bader_charge_of_the_bound_molecule_e": -1.8, "binding_energy_eV": {"r²SCAN+rVV10": -6.78, "rev-vdW-DF2": -6.31, "optB88-vdW": -6.23, "spread": "0.55 eV (8%)"}, "vibrations": "calculated", "desorption": {"log10_prefactor_per_second_at_400_C": 17.4, "log10_rate_constant_per_second": {"r²SCAN+rVV10": [-46.6, -32.3, -23.3], "rev-vdW-DF2": [-42.0, -28.8, -20.4], "optB88-vdW": [-41.3, -28.2, -19.9], "spread": [5.3, 4.1, 3.4]}}}, "fastest_reaction_by_r²SCAN+rVV10_at_400_C": {"equation": "MoCl₅ → MoCl₄* + Cl*", "doubts": ["Some of these results are doubtful; see the notes after them."], "sort": "scission of its Mo–Cl bond", "bader_charge_of_the_gas's_atoms_at_its_end_e": -2.19, "reaction_energy_eV": {"r²SCAN+rVV10": -7.56, "rev-vdW-DF2": -6.98, "optB88-vdW": -6.85, "spread": "0.71 eV (9%)"}, "vibrations": "calculated", "notes_on_the_results": {"doubts": ["No barrier was found on the path to its product, so its rate is an upper limit."]}}, "notes_on_the_results": {"doubts": ["The search for poses also met a reacted state (MoCl₅ → MoCl₃* + Cl* + Cl*) at about -7.7 eV in r²SCAN+rVV10, below the bound molecule and every product on the surface that is given. No path to it is given, so the molecule may be held more firmly than these values and rates suggest."]}}, "H-terminated Si₃N₄": {"cell": "1.50 nm², 141 atoms before the gas, 1×1 k-points and 510 eV", "doubts": ["Some of these results are doubtful; see the notes after them."], "whole_molecule": "No adsorbed state in which it stays whole is given.", "fastest_reaction_by_r²SCAN+rVV10_at_400_C": {"equation": "Si–H* + MoCl₅ → Si–Cl* + MoHCl₄", "sort": "a swap of its Cl for the hydrogen of the face's Si–H", "lengths_at_its_top_Å": {"Si–H, parting": 2.03, "Si–Cl, forming": 2.35, "Mo–H, forming": 1.72}, "reaction_energy_with_the_by_product_in_the_gas_eV": {"r²SCAN+rVV10": -0.32, "rev-vdW-DF2": -0.23, "optB88-vdW": -0.21, "HSE06-D3(BJ)": -0.51, "spread": "0.30 eV (94%)"}, "desorption_barrier_of_the_by_product_eV": {"r²SCAN+rVV10": 0.48, "rev-vdW-DF2": 0.4, "optB88-vdW": 0.55, "HSE06-D3(BJ)": 0.65, "spread": "0.25 eV (52%)"}, "vibrations": "calculated and estimated"}, "other_reactions": [{"equation": "Si–H* + MoCl₅ → Si–MoCl₄* + HCl", "doubts": ["Its top is the highest structure on the lowest way through all that DFT's search calculated, and may be no true saddle."], "r²SCAN+rVV10": {"reaction_energy_with_the_by_product_in_the_gas_eV": 0.32}}], "notes_on_the_results": {"doubts": ["No bound state is given, since the lowest pose that seemed whole has one or more of its halogens bonded to the face, and so has reacted."]}}}, "inhibitor_on_the_clean_surfaces": {"Mo(110)": {"cell": "1.12 nm², 64 atoms before the gas, 3×3 k-points and 510 eV", "whole_molecule": {"held_by": "2 bonds between its S and the face's Mo", "shortest_distances_Å": {"its S to the face's Mo": 2.42}, "bader_charge_of_the_bound_molecule_e": -0.24, "binding_energy_eV": {"r²SCAN+rVV10": -2.05, "rev-vdW-DF2": -1.85, "optB88-vdW": -1.84, "spread": "0.21 eV (10%)"}, "vibrations": "calculated", "desorption": {"log10_prefactor_per_second_at_400_C": 17.8, "log10_rate_constant_per_second": {"r²SCAN+rVV10": [-0.9, 3.3, 5.9], "rev-vdW-DF2": [1.0, 4.8, 7.1], "optB88-vdW": [1.1, 4.9, 7.2], "spread": [2.0, 1.6, 1.3]}}}, "fastest_reaction_by_r²SCAN+rVV10_at_400_C": {"equation": "BuSH → C₄H₉S* + H*", "sort": "a reaction in which its S–H bond parts", "lengths_at_its_top_Å": {"S–H, parting": 1.41}, "bader_charge_of_the_gas's_atoms_at_its_end_e": -1.1, "reaction_energy_eV": {"r²SCAN+rVV10": -3.77, "rev-vdW-DF2": -3.44, "optB88-vdW": -3.4, "spread": "0.37 eV (10%)"}, "vibrations": "calculated and estimated", "log10_prefactor_per_second_at_400_C": 12.4}, "other_reactions": [{"equation": "BuSH → SBu* + H*, by S–H scission", "r²SCAN+rVV10": {"reaction_energy_eV": -3.78}}, {"equation": "BuSH → C₄H₉S* + H*, by C–H scission", "r²SCAN+rVV10": {"reaction_energy_eV": -2.39}}]}, "H-terminated Si₃N₄": {"cell": "1.50 nm², 141 atoms before the gas, 1×1 k-points and 510 eV", "whole_molecule": {"held_by": "1 hydrogen bond between its S and the face's H", "shortest_distances_Å": {"its S to the face's H": 2.64}, "bader_charge_of_the_bound_molecule_e": 0.01, "binding_energy_eV": {"r²SCAN+rVV10": -0.56, "rev-vdW-DF2": -0.53, "optB88-vdW": -0.68, "HSE06-D3(BJ)": -0.67, "ωB97M-V": -0.63, "spread": "0.15 eV (27%)"}, "vibrations": "calculated", "desorption": {"log10_rate_constant_per_second": {"r²SCAN+rVV10": [12.4, "at once", "at once"], "rev-vdW-DF2": [12.6, "at once", "at once"], "optB88-vdW": [11.2, 12.4, 13.1], "HSE06-D3(BJ)": [11.2, 12.4, 13.1], "ωB97M-V": [11.7, 12.7, "at once"], "spread": [1.4, null, null]}}}, "fastest_reaction_by_r²SCAN+rVV10_at_400_C": {"equation": "Si–H* + BuSH → Si–SBu* + H₂", "sort": "coupling of its S–H with the face's Si–H, which frees H₂", "lengths_at_its_top_Å": {"Si–H, parting": 1.71, "S–H, parting": 1.74, "H–H, forming": 0.93, "S–Si, forming": 2.59}, "reaction_energy_with_the_by_product_in_the_gas_eV": {"r²SCAN+rVV10": -0.69, "rev-vdW-DF2": -0.67, "optB88-vdW": -0.77, "HSE06-D3(BJ)": -0.76, "ωB97M-V": -0.69, "spread": "0.10 eV (14%)"}, "desorption_barrier_of_the_by_product_eV": {"r²SCAN+rVV10": 0.06, "rev-vdW-DF2": 0.07, "optB88-vdW": 0.09, "HSE06-D3(BJ)": 0.08, "ωB97M-V": 0.08, "spread": "0.03 eV"}, "vibrations": "calculated", "log10_prefactor_per_second_at_400_C": 11.6}, "other_reactions": [{"equation": "BuSH → SBu* + H*, by S–H scission, opening one of the face's Si–N bonds", "r²SCAN+rVV10": {"reaction_energy_eV": 0.52}, "notes_on_the_results": {"doubts": ["At 400 °C its product mostly falls back.", "A path with a saddle 0.18 eV lower was passed over, for its poorer product or its other stages."]}}]}}, "inhibitor_layers": {"Mo(110)": {"form": "a layer of C₄H₉S from BuSH, held by S–Mo bonds (BuSH → C₄H₉S* + ½ H₂)", "molecules_in_the_cell": 9, "molecules_per_nm2": 5.9, "height_Å": 7.8, "bonds_to_the_face": {"S–Mo": {"for_each_molecule": 3.0, "mean_Å": 2.52}}, "share_of_the_face_hidden_from_above": 1.0, "widest_opening_from_above_Å": 0.0, "widest_opening_with_one_missing_Å": 0.5, "energy_of_adding_the_first_eV": {"r²SCAN+rVV10": -3.02, "rev-vdW-DF2": -2.81, "optB88-vdW": -2.8, "spread": "0.22 eV (7%)"}, "loss_by_heat": {"equation": "C₄H₉S* → C₄H₉* + S*", "doubts": ["Some of these results are doubtful; see the notes after them."], "reaction_energy_eV": {"r²SCAN+rVV10": -0.21, "rev-vdW-DF2": -0.24, "optB88-vdW": -0.14, "spread": "0.10 eV (48%)"}, "vibrations": "calculated and estimated", "notes_on_the_results": {"doubts": ["By r²SCAN+rVV10 at 400 °C its product mostly falls back, so its rate of crossing is an upper limit on its decomposing by this path.", "In C₄H₉S* → C₄H₉* + S* nothing was followed to the gas. Its products were reached by no joined path, and may still lie far above their lowest places. So the molecule may decompose nearly as fast as it crosses that top.", "Its reaction energy is that of a lower form of the product, to which no way was calculated.", "The layer is crowded, in that its weakest molecule gains 0.7 eV less than a lone one in r²SCAN+rVV10. Any one molecule's loss can relieve that, so a fast loss may only thin the layer."]}}, "loss_by_H₂": {"equation": "C₄H₉S* + H₂ → BuSH + H*", "doubts": ["Some of these results are doubtful; see the notes after them."], "reaction_energy_with_the_by_product_in_the_gas_eV": {"r²SCAN+rVV10": 1.88, "rev-vdW-DF2": 1.78, "optB88-vdW": 2.0, "spread": "0.22 eV (12%)"}, "vibrations": "calculated", "log10_rate_per_molecule_per_second": {"r²SCAN+rVV10": [-10.2, -4.6, -2.1], "rev-vdW-DF2": [-7.8, -3.8, -1.6], "optB88-vdW": [-9.7, -5.4, -2.9], "spread": [2.4, 1.6, 1.3]}, "notes_on_the_results": {"doubts": ["Its saddle is that of one stage of the reaction, and wasn't joined to the reactants and the product, so a higher one may lie on the way.", "The saddle relaxes back to a split H₂, whose energy is known only in r²SCAN+rVV10. The other methods' rates shift that by their median difference in 35 like losses on this face.", "This is of H₂'s binding. No bound state of the whole molecule was found.", "The layer is crowded, in that its weakest molecule gains 0.7 eV less than a lone one in r²SCAN+rVV10. Any one molecule's loss can relieve that, so a fast loss may only thin the layer."]}}}, "H-terminated Si₃N₄": {"no_layer": "No layer was built, since by r²SCAN+rVV10 the whole molecule leaves within a second even at 100 °C, and no reaction that was found would leave a lasting product within an hour at 1 kPa and up to 400 °C."}}, "precursor_on_a_full_layer": {"Mo(110)": {"note": "These take the layer as given, though r²SCAN+rVV10 doesn't show it to stay at 250 or 400 or 550 °C.", "cell": "1.54 nm², with 214 atoms in the slab and its layer, 2×2 k-points and a cutoff of 510 eV", "doubts": ["Some of these results are doubtful; see the notes after them."], "whole_molecule": {"held_by": "the charge that it has traded with the surface, with no bond or hydrogen bond, going by distances", "shortest_distances_Å": {"its Mo to an inhibitor's H": 2.75}, "height_of_its_Mo_above_the_undisturbed_layer's_highest_heavy_atom_Å": 2.9, "bader_charge_of_the_bound_molecule_e": -0.74, "binding_energy_eV": {"r²SCAN+rVV10": -1.75, "rev-vdW-DF2": -1.33, "optB88-vdW": -1.53, "spread": "0.42 eV (24%)"}, "vibrations": "estimated", "desorption": {"log10_prefactor_per_second_at_400_C": 16.8, "log10_rate_constant_per_second": {"r²SCAN+rVV10": [1.4, 4.8, 7.0], "rev-vdW-DF2": [5.4, 8.0, 9.6], "optB88-vdW": [3.5, 6.5, 8.4], "spread": [4.0, 3.2, 2.6]}}}, "notes_on_the_results": {"doubts": ["The whole precursor binds more strongly once it has entered between the inhibitors, which is listed as a reaction.", "The bound precursor is partly or wholly an ion, with no bond to the face or the layer. Such ions repel, so this binding holds only for about one to a cell, and doesn't show that they would fill the sites. No hybrid checked that transfer of charge, which semilocal functionals tend to overstate."]}}}, "precursor_on_a_layer_with_one_molecule_missing": {"Mo(110)": {"note": "These take the layer as given, though r²SCAN+rVV10 doesn't show it to stay at 250 or 400 or 550 °C.", "cell": "1.54 nm², with 200 atoms in the slab and its layer, 2×2 k-points and a cutoff of 510 eV", "doubts": ["Some of these results are doubtful; see the notes after them."], "not_searched": ["The products of scission of its Mo–Cl bond didn't keep their bonds as DFT relaxed them."], "whole_molecule": {"held_by": "the charge that it has traded with the surface, with no bond or hydrogen bond, going by distances", "shortest_distances_Å": {"its Cl to an inhibitor's H": 2.59}, "height_of_its_Mo_above_the_undisturbed_layer's_highest_heavy_atom_Å": 1.5, "bader_charge_of_the_bound_molecule_e": -0.89, "binding_energy_eV": {"r²SCAN+rVV10": -2.23, "rev-vdW-DF2": -1.7, "optB88-vdW": -1.92, "spread": "0.53 eV (24%)"}, "vibrations": "estimated", "desorption": {"log10_prefactor_per_second_at_400_C": 16.8, "log10_rate_constant_per_second": {"r²SCAN+rVV10": [-3.3, 1.2, 4.1], "rev-vdW-DF2": [1.8, 5.2, 7.3], "optB88-vdW": [-0.2, 3.6, 6.0], "spread": [5.1, 4.0, 3.2]}}}, "fastest_reaction_by_r²SCAN+rVV10_at_400_C": {"doubts": ["Some of these results are doubtful; see the notes after them."], "sort": "an attack at the S that anchors the inhibitor, with a ligand going to the face's Mo", "reaction_energy_eV": {"r²SCAN+rVV10": -4.33, "rev-vdW-DF2": -4.27, "optB88-vdW": -4.29, "spread": "0.06 eV (1%)"}, "vibrations": "estimated", "log10_prefactor_per_second_at_400_C": 12.2, "notes_on_the_results": {"doubts": ["A constrained structure stands in for its transition state, so its rate is rough.", "Its top is a structure with the whole precursor held where its way in between the inhibitors was hardest in the learned potential. That top, and so the barrier, are those of getting in between the inhibitors, and not of the change in bonds.", "The surface without what leaves was built afresh from the undisturbed layer, which gave a lower form than the search's own. No path to that form was searched.", "Other bonds changed too, or an inhibitor was pushed up, and the energies include that."]}}, "notes_on_the_results": {"doubts": ["The whole precursor binds more strongly once it has entered between the inhibitors, which is listed as a reaction.", "The bound precursor is partly or wholly an ion, with no bond to the face or the layer. Such ions repel, so this binding holds only for about one to a cell, and doesn't show that they would fill the sites. No hybrid checked that transfer of charge, which semilocal functionals tend to overstate."]}}}, "comparison": {"about": "These are calculated steps on ideal slabs, and no forecast of whether or where a film grows, even where the methods agree. A rule that we built on such steps called 22 of 50 published cases of selective deposition rightly (44%), where always saying “no selectivity” gets 25. What follows comes from the same states as the rates above. The precursor's uptake is how often an empty site gains it for at least a second. Where the bound molecule stays that long, every collision is assumed to count, less any that a calculated saddle before that state turns back. Otherwise it's the collisions times the chance of its likeliest reaction that leaves its central atom there. It has a range where a product can fall back or carry that atom off, or where the whole molecule, if it ignored its neighbours, would fill most sites but leaves within a second, as the further step that uses that state up takes a second or no time. Where r²SCAN+rVV10 has a by-product leave within that second, its calculated exit is the further step, and gives no range. By our own criterion the inhibitor stays where a lone molecule takes the layer's form within 100 s at 100 Pa, and then can't return to the gas within a second. A form that loses an H to a metal, or an acidic one to a bare metallic nitride's N or a metal's adsorbed O (whose hop to the metal is assumed), stays instead unless it's over 0.2 eV uphill in free energy, with that H adsorbed or gone as H₂ at 0.1 Pa, and always where we lack the H's energy. The layer is then taken to be complete, unless heat removes one of its molecules, or takes one over the top of a scission on a metal (other than a β hydrogen's), within a second, which may only thin it, and the precursor then has no rate. Nor has it where a form that wouldn't last crosses such a top, or loses one of two fragments other than H, sooner than it returns to the gas. Otherwise, where no form stays the surface is taken to be clean, though a few molecules may still break there, and where only another form does, whose layer wasn't calculated, the precursor has no rate. A layer is full by our own cut-off on what a further molecule gains, and a missing molecule's site is as it was before the inhibitor came. Further bonds, cross-links and reactions of a molecule's leftover ligands are left out, and only a few sorts of loss were searched. A form that has given off a by-product is assumed not to return, though on a hydroxylated oxide it might, by taking a neighbouring OH's proton.", "the_inhibitor's_fate": {"Mo(110)": {"r²SCAN+rVV10": ["thins or decomposes", "thins or decomposes", "thins or decomposes"], "rev-vdW-DF2": ["thins or decomposes", "thins or decomposes", "thins or decomposes"], "optB88-vdW": ["thins or decomposes", "thins or decomposes", "thins or decomposes"]}, "H-terminated Si₃N₄": {"r²SCAN+rVV10": ["reacts too slowly to stay", "reacts too slowly to stay", "reacts too slowly to stay"], "rev-vdW-DF2": ["reacts too slowly to stay", "reacts too slowly to stay", "reacts too slowly to stay"], "optB88-vdW": ["reacts too slowly to stay", "reacts too slowly to stay", "reacts too slowly to stay"], "HSE06-D3(BJ)": ["reacts too slowly to stay", "reacts too slowly to stay", "reacts too slowly to stay"], "ωB97M-V": ["reacts too slowly to stay", "reacts too slowly to stay", "reacts too slowly to stay"]}}, "log10_of_the_precursor's_uptake_on_Mo(110)_over_that_on_H-terminated Si₃N₄": {"without the inhibitor": {"r²SCAN+rVV10": ["9.1 to 10.2", 8.8, 7.9], "rev-vdW-DF2": [10.7, 9.2, 8.2], "optB88-vdW": [9.6, 8.4, 7.6], "spread": [1.6, 0.8, 0.6]}}, "at_400_C": {"without the inhibitor": "By r²SCAN+rVV10, on Mo(110) the precursor binds by 6.8 eV and stays, and is assumed to be taken up at every collision, which is an upper limit, as any barrier on its way in is left out. On H-terminated Si₃N₄ the precursor is taken up by reacting (Si–H* + MoCl₅ → Si–MoCl₄* + HCl), at very roughly 10^-5 s⁻¹. On H-terminated Si₃N₄ the top is approximate, so the rate is rough. Its calculated uptake is at least tenfold faster on Mo(110) by all 3 methods."}}, "run_times": {"about": "Measured hours of all the calculations that this pair draws on, most of which other records share. A card is a GPU.", "programs": ["dft", "dft", "PET-MAD-S 1.6.0", "simple-dftd3 1.7"], "r²SCAN+rVV10": {"core_hours": 2047.1}, "rev-vdW-DF2": {"core_hours": 303.89}, "optB88-vdW": {"core_hours": 255.68}, "HSE06-D3(BJ)": {"core_hours": 46.59}, "ωB97M-V": {"core_hours": 61.98}, "searches, and other runs": {"core_hours": 681.97, "card_hours": 0.22}}}